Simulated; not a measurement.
{"formula": "Hf7P4", "space_group": "C2/m", "property": "orbital make-up of the electronic states", "method": {"name": "r²SCAN, with Löwdin's projections of the states", "program": "our DFT code", "known_error": "In our tests on 61 crystals, our DFT code and VASP agreed within 0.05 eV on a centre and 1 point on a share nine times in ten, but another choice of orbitals often changes a share by 10 to 60% of itself, and typically moves a centre by 0.1 eV, or by 0.3 for an early metal's d and 0.7 for a metal's p."}, "notes": ["Our DFT code projects the states on free atoms' orbitals, made orthogonal by Löwdin's method, and our own script averages over energy, so counts and shares are approximate.", "A shell's centre is the mean energy of the middle 80% of its filled states, over all its element's atoms, and its marks are the means around their 10% and 90% points. Its count includes its share of the bonds, so a formally empty shell has one too.", "Energies are from the Fermi level, and states are counted down to −17 eV. A shell may have gaps between its marks, so its centre is a mean and needn't be a level. Weight in a distant band can pull a mark far out, and the centre too.", "Densities of states are of both spins, and are converged to about 5%, except beside narrow peaks and in dips. Those at the Fermi level are averaged over about 0.1 eV, so beside a steep edge they take in its tail.", "The rest of the states lies in shells that aren't named, such as most elements' outer s, or in no orbital, as between the atoms. Most metals' empty p shells aren't projected on, so their neighbours' counts and shares take in part of that weight.", "These states are calculated without spin–orbit coupling, which would split Hf 5d."], "caution": "The crystal's structure or ground state is in some doubt; see the notes after the results.", "values": {"filled_shells": {"Hf 5d": {"electrons_per_atom": 3.2, "centre_eV": -2.38, "lower_mark_eV": -7.4, "upper_mark_eV": -0.4}, "P 3p": {"electrons_per_atom": 3.7, "centre_eV": -4.28, "lower_mark_eV": -6.1, "upper_mark_eV": -2.4}}, "states_at_the_fermi_level_per_eV_per_atom": 0.43, "mean_states_per_eV_per_atom_in_ranges_from_the_fermi_level": {"−1.5 to 0 eV": 0.76, "−0.3 to 0 eV": 0.49, "0 to 0.3 eV": 0.49, "0 to 1.5 eV": 0.41}, "shares_at_the_fermi_level_percent": {"Hf 5d": 86, "P 3p": 5, "the rest": 9}, "states_at_the_fermi_level_per_eV_per_atom_of_its_element": {"Hf 5d": 0.59, "P 3p": 0.064}}, "structure": {"cell": {"a": 15.743, "b": 3.526, "c": 14.601, "beta": 104.49}, "sites": [["Hf", "2a", 0, 0, 0], ["Hf", "2d", 0, 0.5, 0.5], ["Hf", "4i", 0.0042, 0, 0.6695], ["Hf", "4i", 0.1757, 0, 0.5398], ["Hf", "4i", 0.1977, 0, 0.3122], ["Hf", "4i", 0.2053, 0, 0.7977], ["Hf", "4i", 0.3391, 0, 0.0284], ["Hf", "4i", 0.4307, 0, 0.8296], ["P", "4i", 0.0632, 0, 0.8525], ["P", "4i", 0.1762, 0, 0.1124], ["P", "4i", 0.3704, 0, 0.3393], ["P", "4i", 0.3769, 0, 0.6027]], "relaxed_in": "r²SCAN", "starting_structure": "a calculated one from the Materials Project"}, "ground_state": {"method": "r²SCAN", "program": "our DFT code", "energy_above_hull_meV_per_atom": 9, "magnetic_order": "ferromagnetic", "kind_of_order_is_decided_in_this_method": false}, "notes_on_the_results": {"notes": ["Within 1.5 eV of the Fermi level the density of states, per eV and atom and averaged over about 0.1 eV, is highest (0.99) at −1.00 eV. It stays above half of that from −1.78 to −0.18 eV, which reaches beyond those 1.5 eV. Within 1.5 eV of the Fermi level it is lowest (0.29) at +0.65 eV.", "The remaining notes are on the crystal's structure and ground state.", "The magnetic order is undecided, since a rougher run with opposed spins, which are slight within the atomic spheres, ended near or below parallel spins and wasn't followed up. DFT often gives a metal weak moments that the real one lacks, so this one's may not be real.", "The moments vanish in a run with spin–orbit coupling, so the magnetic order that is given may exist only without it."]}, "run_times": {"this_property": ["Our DFT code, r²SCAN single point with density of states (22 atoms, 300 k-points, 1,805-point k-mesh for the density of states, spin-polarised): 12 min on 16 vCPUs (AMD EPYC)."]}}